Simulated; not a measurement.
{"formula": "RbMg4BiSb2", "space_group": "P4/mmm", "property": "electric field gradients and quadrupole couplings", "method": {"name": "r²SCAN+rVV10", "program": "dft", "known_error": "In our tests on 74 crystals, 83 quadrupole couplings of various elements lay typically 10% from the measured ones, and within 25% four times in five, though small ones can be far off."}, "notes": ["The gradients are for atoms at rest. Vzz is the tensor's principal value of largest size. A coupling is the size of eQVzz/h, for the isotope's tabulated quadrupole moment Q (Stone, IAEA, INDC(NDS)-0833, 2021, and for Bi arXiv:2503.19488). The gradients are calculated with harder PAW data than usual, which can change the gradients at elements other than Bi by about a tenth.", "Spin–orbit coupling is left out, which can move the gradients at and beside Bi and Sb. In our tests it moved some heavy elements' by next to nothing, and Bi's in Bi₂Se₃ by over half.", "The remaining notes are on the crystal's structure and ground state.", "Without spin–orbit coupling, the gap in r²SCAN+rVV10 of a compound of Pb, Bi or Po can be far wider than the real one, as it is in PbTe and Bi₂Te₃.", "With spin–orbit coupling a gap in r²SCAN+rVV10 is usually too narrow, so it needn't be nearer the real one than the gap without."], "values": {"sites": {"Rb": {"Vzz_1e21_V_per_m2": 0.37, "asymmetry": 0.0, "isotope": "87Rb", "quadrupole_coupling_size_MHz": 1.18, "highest_NQR_line_MHz": 0.592}, "Mg": {"Vzz_1e21_V_per_m2": -1.76, "asymmetry": 0.33, "isotope": "25Mg", "quadrupole_coupling_size_MHz": 8.46, "highest_NQR_line_MHz": 2.49}, "Bi": {"Vzz_1e21_V_per_m2": 6.45, "asymmetry": 0.0, "Vzz_axis": "along c", "isotope": "209Bi", "quadrupole_coupling_size_MHz": 65.8, "highest_NQR_line_MHz": 11.0}, "Sb": {"Vzz_1e21_V_per_m2": -0.52, "asymmetry": 0.0, "isotope": "121Sb", "quadrupole_coupling_size_MHz": 6.87, "highest_NQR_line_MHz": 2.06}}}, "structure": {"cell": {"a": 4.726, "c": 11.241}, "sites": [["Rb", "1a", 0, 0, 0], ["Mg", "4i", 0, 0.5, 0.3332], ["Bi", "1b", 0, 0, 0.5], ["Sb", "2h", 0.5, 0.5, 0.1963]], "relaxed_in": "r²SCAN+rVV10", "starting_structure": "a calculated one from the Open Quantum Materials Database"}, "ground_state": {"method": "r²SCAN+rVV10", "program": "dft", "energy_above_hull_meV_per_atom": 19, "magnetic_order": "none"}, "notes_on_the_results": {"notes": ["By Löwdin's projections, Bi's p orbital along the axis of Vzz holds 1.66 electrons, and the two across it 1.68 each on average. These counts move charge from anions to cations, so they compare only between sites with like neighbours, and to about 0.03 electron. In our tests an imbalance of under 0.2 electron followed the gradient poorly."]}, "run_times": {"this_property": ["r²SCAN+rVV10 single point with electric field gradients (8 atoms, 144 k-points, 800 eV cutoff): 62 s on 4 vCPUs (Intel Xeon).", "r²SCAN+rVV10 single point (8 atoms, 144 k-points): 17 s on 4 vCPUs (Intel Xeon).", "Together these used 5.3 vCPU-minutes."]}}